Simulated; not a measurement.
{"formula": "CuP3O8", "space_group": "C2/m", "property": "spin–orbit splittings at the band edges", "method": {"name": "r²SCAN with spin–orbit coupling", "program": "dft", "known_error": "In our tests on 11 semiconductors with no atom heavier than tellurium, r²SCAN's split-off energies were typically 5% under the measured ones (in Carrier and Wei, arXiv:cond-mat/0403409), while its gaps are usually too narrow, and its spin splittings have had only one test against measurement (Sakano et al., arXiv:1205.3005)."}, "notes": ["The bands, and so the gap, were made self-consistent with spin–orbit coupling, with no atom moved.", "The crystal has an inversion, which with time reversal keeps every level twofold, so no band's spins are split.", "Coordinates of k are in the reciprocal axes of the conventional cell.", "The remaining notes are on the crystal's structure and ground state.", "r²SCAN binds monovalent Cu in oxides too weakly against divalent Cu and the metal, by about 0.1 eV for each Cu atom in our test against measurement. So it makes Cu₂O unstable against CuO and Cu, though the real one is stable.", "r²SCAN puts Cu's and Ag's filled d levels too high, so such a compound's gap is typically 0.8 to 1.5 eV too narrow, and can close."], "caution": "The crystal's structure or ground state is in some doubt; see the notes after the results.", "structure": {"cell": {"a": 7.655, "b": 4.846, "c": 8.036, "beta": 100.86}, "sites": [["Cu", "2a", 0, 0, 0], ["P", "2c", 0, 0, 0.5], ["P", "4i", 0.3156, 0, 0.3164], ["O", "4i", 0.2056, 0, 0.4593], ["O", "4i", 0.2182, 0, 0.1395], ["O", "8j", 0.0597, 0.2438, 0.6523]], "relaxed_in": "r²SCAN", "starting_structure": "a calculated one from the Open Quantum Materials Database"}, "values": {"r²SCAN_gap_without_the_coupling_eV": 2.68, "r²SCAN_gap_with_the_coupling_eV": 2.64, "valence_top_at": "near k = (0.04, 0.54, 0.46)", "conduction_bottom_at": "Γ", "valence_spin_splitting_meV": 0, "valence_spin_splitting_coefficient_α_eV_Å": 0, "conduction_spin_splitting_meV": 0, "conduction_spin_splitting_coefficient_α_eV_Å": 0}, "ground_state": {"method": "r²SCAN", "program": "dft", "energy_above_hull_meV_per_atom": 77, "magnetic_order": "none"}, "notes_on_the_results": {"notes": ["Without the coupling, neither edge is a threefold level that lies clear of the other bands, so no split-off energy is given.", "The remaining notes are on the crystal's structure and ground state.", "The crystal's relaxation moved far from the starting structure."]}, "run_times": {"this_property": ["r²SCAN+SOC single point with band energies (12 atoms, 64 k-points, with a search for the band edges over many further k-points): 13 s on 16 vCPUs (AMD EPYC)."]}}